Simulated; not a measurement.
{"material": "amorphous Ta₀.₈Si₀.₂O₂.₄ on 4H-SiC", "family": "amorphous insulators on GaN and silicon carbide", "design": {"channel": "4H-SiC", "host": "Ta", "guest": "Si", "share": 0.2, "nitrogen": 0}, "what": "one periodic stack of amorphous Ta₀.₈Si₀.₂O₂.₄ and 4H-SiC(0001), with two interfaces", "formula": "Ta24C120H24O84Si126", "method": "Quenched from the melt with the learned potential PET-MAD, and partly relaxed in r²SCAN with the channel's inner planes held. The barriers use this stack's line-up, HSE06 edges for the channel, and dielectric-dependent PBE0 edges for the vibrating glass. The channel is two mirrored halves, whose backs are capped with hydrogen and face each other across a gap.", "check_against_measurements": {"summary": "Barriers for holes were compared with 18 photoemission values from three groups, mostly of simple oxides on GaN. A change of insulator within one group's values was 0.63 eV off, against 1.03 eV for predicting no change, but among the metal oxides alone it was hardly better than predicting no change. Barriers for electrons failed the same check (1.6 eV off, no better than no change), and oxynitrides, the interface's own dipole and the other properties are unchecked.", "properties": {"barrier for holes": {"bar": "missed, with an error in a change of 0.63 eV, where 0.5 was allowed and predicting no change gives 1.03", "least_change_taken_as_resolved": "0.65 eV"}}, "failed": {"barrier for electrons": "an error in a change of 1.63 eV, against a bar of 0.50 and 1.60 for predicting no change"}}, "known_limit": "Against 12 measured cases on GaN and SiC, ten of this method's conduction edges were within about 0.8 eV, as often high as low. MgO's was about 3 eV too low, and that of an oxide of Al and Ti 1.5 eV too high. So a change in the barrier for electrons between insulators was no better than predicting none.", "caveats": ["By our own rule, a cell is partly crystallised if its cations' strongest Bragg peak is over half a perfect crystal's. Glassy ones have 0.15 to 0.4 of it, and some lie between.", "The hybrid's gaps of these glasses can miss those of real films by about 2 eV either way. Silica's is 9.9 eV against a measured 8.9 (Afanas'ev and Stesmans, 2000), and MgO's barriers on GaN are 2.3 eV for holes and 0.1 for electrons, against a measured 1.2 and 2.8 (Supardan and colleagues, 2019)."], "quench_ps": 13.8, "partly_crystallised": false, "strongest_bragg_peak_of_the_cations": 0.302, "barriers_ev": {"electrons": 0.533, "holes": 2.386}, "r2scan_gap_at_one_k_point_ev": 2.785, "largest_force_left_ev_angstrom": 0.206, "structure_from_learned_potential": {"lattice_angstrom": [[9.228, 5.328, 0.0], [-9.228, 5.328, 0.0], [0.0, 0.0, 46.887]], "sites_fractional": [["Si", 0.0036, 0.5134, 0.5874], ["Si", 0.1667, 0.8389, 0.5836], ["Si", 0.0046, 0.0125, 0.5862], ["Si", 0.1675, 0.3381, 0.5833], ["Si", 0.3331, 0.6693, 0.582], ["Si", 0.3339, 0.1708, 0.5824], ["Si", 0.5001, 0.4996, 0.5837], ["Si", 0.6624, 0.8318, 0.5849], ["Si", 0.4989, 0.9985, 0.5835], ["Si", 0.6632, 0.3315, 0.5848], ["Si", 0.8306, 0.6715, 0.5859], ["Si", 0.8303, 0.1698, 0.5853], ["C", 0.1663, 0.6713, 0.5706], ["C", 0.334, 0.0025, 0.5708], ["C", 0.1675, 0.1715, 0.57], ["C", 0.3348, 0.5024, 0.5705], ["C", 0.5008, 0.8352, 0.5699], ["C", 0.5017, 0.3358, 0.57], ["C", 0.6656, 0.6683, 0.571], ["C", 0.832, 0.0021, 0.5728], ["C", 0.6648, 0.1674, 0.5708], ["C", 0.8322, 0.5031, 0.5733], ["C", 0.9982, 0.839, 0.5725], ["C", 0.9985, 0.34, 0.5729], ["Si", 0.1659, 0.6669, 0.5306], ["Si", 0.3335, 0.0002, 0.5305], ["Si", 0.1664, 0.1671, 0.5304], ["Si", 0.3338, 0.5001, 0.5304], ["Si", 0.5006, 0.8339, 0.5302], ["Si", 0.5006, 0.3339, 0.5303], ["Si", 0.6667, 0.667, 0.5308], ["Si", 0.8331, 0.0002, 0.5316], ["Si", 0.6664, 0.1668, 0.5308], ["Si", 0.8333, 0.5005, 0.5318], ["Si", 0.9992, 0.8344, 0.5315], ["Si", 0.9992, 0.3349, 0.5316], ["C", 0.1667, 0.5, 0.5175], ["C", 0.3333, 0.8333, 0.5175], ["C", 0.1667, 1.0, 0.5175], ["C", 0.3333, 0.3333, 0.5175], ["C", 0.5, 0.6667, 0.5175], ["C", 0.5, 0.1667, 0.5175], ["C", 0.6667, 0.5, 0.5175], ["C", 0.8333, 0.8333, 0.5175], ["C", 0.6667, 1.0, 0.5175], ["C", 0.8333, 0.3333, 0.5175], ["C", 0.0, 0.6667, 0.5175], ["C", 0.0, 0.1667, 0.5175], ["Si", 0.1667, 0.5, 0.4771], ["Si", 0.3333, 0.8333, 0.4771], ["Si", 0.1667, 1.0, 0.4771], ["Si", 0.3333, 0.3333, 0.4771], ["Si", 0.5, 0.6667, 0.4771], ["Si", 0.5, 0.1667, 0.4771], ["Si", 0.6667, 0.5, 0.4771], ["Si", 0.8333, 0.8333, 0.4771], ["Si", 0.6667, 1.0, 0.4771], ["Si", 0.8333, 0.3333, 0.4771], ["Si", 0.0, 0.6667, 0.4771], ["Si", 0.0, 0.1667, 0.4771], ["C", 0.1667, 0.6667, 0.4636], ["C", 0.3333, 0.0, 0.4636], ["C", 0.1667, 0.1667, 0.4636], ["C", 0.3333, 0.5, 0.4636], ["C", 0.5, 0.8333, 0.4636], ["C", 0.5, 0.3333, 0.4636], ["C", 0.6667, 0.6667, 0.4636], ["C", 0.8333, 0.0, 0.4636], ["C", 0.6667, 0.1667, 0.4636], ["C", 0.8333, 0.5, 0.4636], ["C", 0.0, 0.8333, 0.4636], ["C", 0.0, 0.3333, 0.4636], ["Si", 0.1667, 0.6667, 0.4234], ["Si", 0.3333, 0.0, 0.4234], ["Si", 0.1667, 0.1667, 0.4234], ["Si", 0.3333, 0.5, 0.4234], ["Si", 0.5, 0.8333, 0.4234], ["Si", 0.5, 0.3333, 0.4234], ["Si", 0.6667, 0.6667, 0.4234], ["Si", 0.8333, 0.0, 0.4234], ["Si", 0.6667, 0.1667, 0.4234], ["Si", 0.8333, 0.5, 0.4234], ["Si", 0.0, 0.8333, 0.4234], ["Si", 0.0, 0.3333, 0.4234], ["C", 1.0, 0.5, 0.4101], ["C", 0.1667, 0.8333, 0.4101], ["C", 0.0, 0.0, 0.4101], ["C", 0.1667, 0.3333, 0.4101], ["C", 0.3333, 0.6667, 0.4101], ["C", 0.3333, 0.1667, 0.4101], ["C", 0.5, 0.5, 0.4101], ["C", 0.6667, 0.8333, 0.4101], ["C", 0.5, 1.0, 0.4101], ["C", 0.6667, 0.3333, 0.4101], ["C", 0.8333, 0.6667, 0.4101], ["C", 0.8333, 0.1667, 0.4101], ["Si", 1.0, 0.5, 0.3697], ["Si", 0.1667, 0.8333, 0.3697], ["Si", 0.0, 0.0, 0.3697], ["Si", 0.1667, 0.3333, 0.3697], ["Si", 0.3333, 0.6667, 0.3697], ["Si", 0.3333, 0.1667, 0.3697], ["Si", 0.5, 0.5, 0.3697], ["Si", 0.6667, 0.8333, 0.3697], ["Si", 0.5, 1.0, 0.3697], ["Si", 0.6667, 0.3333, 0.3697], ["Si", 0.8333, 0.6667, 0.3697], ["Si", 0.8333, 0.1667, 0.3697], ["C", 0.1667, 0.6667, 0.3562], ["C", 0.3333, 0.0, 0.3562], ["C", 0.1667, 0.1667, 0.3562], ["C", 0.3333, 0.5, 0.3562], ["C", 0.5, 0.8333, 0.3562], ["C", 0.5, 0.3333, 0.3562], ["C", 0.6667, 0.6667, 0.3562], ["C", 0.8333, 0.0, 0.3562], ["C", 0.6667, 0.1667, 0.3562], ["C", 0.8333, 0.5, 0.3562], ["C", 0.0, 0.8333, 0.3562], ["C", 0.0, 0.3333, 0.3562], ["H", 0.1667, 0.6667, 0.3334], ["H", 0.3333, 0.0, 0.3334], ["H", 0.1667, 0.1667, 0.3334], ["H", 0.3333, 0.5, 0.3334], ["H", 0.5, 0.8333, 0.3334], ["H", 0.5, 0.3333, 0.3334], ["H", 0.6667, 0.6667, 0.3334], ["H", 0.8333, 0.0, 0.3334], ["H", 0.6667, 0.1667, 0.3334], ["H", 0.8333, 0.5, 0.3334], ["H", 0.0, 0.8333, 0.3334], ["H", 0.0, 0.3333, 0.3334], ["Si", 0.0005, 0.5002, 0.0001], ["Si", 0.1652, 0.8311, 0.9998], ["Si", 0.0029, 0.002, 0.0005], ["Si", 0.1692, 0.3338, 1.0], ["Si", 0.3318, 0.6683, 0.0011], ["Si", 0.334, 0.1695, 0.9995], ["Si", 0.499, 0.4984, 0.9993], ["Si", 0.6682, 0.833, 0.0005], ["Si", 0.4979, 0.9994, 0.0002], ["Si", 0.6664, 0.3278, 0.9996], ["Si", 0.8352, 0.6631, 0.9997], ["Si", 0.8393, 0.166, 0.0005], ["C", 0.1655, 0.6667, 0.0143], ["C", 0.3316, 0.9999, 0.0129], ["C", 0.1687, 0.1683, 0.0141], ["C", 0.3342, 0.5014, 0.0131], ["C", 0.5012, 0.8343, 0.0134], ["C", 0.5024, 0.3335, 0.0132], ["C", 0.6674, 0.665, 0.0124], ["C", 0.8342, 0.998, 0.014], ["C", 0.668, 0.1631, 0.013], ["C", 0.8316, 0.4955, 0.0134], ["C", 0.0001, 0.8326, 0.013], ["C", 0.0031, 0.3351, 0.0135], ["Si", 0.1662, 0.6666, 0.054], ["Si", 0.3327, 0.0, 0.0534], ["Si", 0.1672, 0.1671, 0.0538], ["Si", 0.3332, 0.4999, 0.0535], ["Si", 0.5004, 0.8338, 0.0538], ["Si", 0.5006, 0.3336, 0.0534], ["Si", 0.6668, 0.6661, 0.0533], ["Si", 0.8334, 0.9996, 0.0539], ["Si", 0.6669, 0.166, 0.0535], ["Si", 0.8327, 0.4989, 0.0535], ["Si", 0.0002, 0.8333, 0.0534], ["Si", 0.0008, 0.3339, 0.0536], ["C", 0.1667, 0.5, 0.067], ["C", 0.3333, 0.8333, 0.067], ["C", 0.1667, 1.0, 0.067], ["C", 0.3333, 0.3333, 0.067], ["C", 0.5, 0.6667, 0.067], ["C", 0.5, 0.1667, 0.067], ["C", 0.6667, 0.5, 0.067], ["C", 0.8333, 0.8333, 0.067], ["C", 0.6667, 1.0, 0.067], ["C", 0.8333, 0.3333, 0.067], ["C", 0.0, 0.6667, 0.067], ["C", 0.0, 0.1667, 0.067], ["Si", 0.1667, 0.5, 0.1074], ["Si", 0.3333, 0.8333, 0.1074], ["Si", 0.1667, 1.0, 0.1074], ["Si", 0.3333, 0.3333, 0.1074], ["Si", 0.5, 0.6667, 0.1074], ["Si", 0.5, 0.1667, 0.1074], ["Si", 0.6667, 0.5, 0.1074], ["Si", 0.8333, 0.8333, 0.1074], ["Si", 0.6667, 1.0, 0.1074], ["Si", 0.8333, 0.3333, 0.1074], ["Si", 0.0, 0.6667, 0.1074], ["Si", 0.0, 0.1667, 0.1074], ["C", 0.1667, 0.6667, 0.1209], ["C", 0.3333, 0.0, 0.1209], ["C", 0.1667, 0.1667, 0.1209], ["C", 0.3333, 0.5, 0.1209], ["C", 0.5, 0.8333, 0.1209], ["C", 0.5, 0.3333, 0.1209], ["C", 0.6667, 0.6667, 0.1209], ["C", 0.8333, 0.0, 0.1209], ["C", 0.6667, 0.1667, 0.1209], ["C", 0.8333, 0.5, 0.1209], ["C", 0.0, 0.8333, 0.1209], ["C", 0.0, 0.3333, 0.1209], ["Si", 0.1667, 0.6667, 0.1611], ["Si", 0.3333, 0.0, 0.1611], ["Si", 0.1667, 0.1667, 0.1611], ["Si", 0.3333, 0.5, 0.1611], ["Si", 0.5, 0.8333, 0.1611], ["Si", 0.5, 0.3333, 0.1611], ["Si", 0.6667, 0.6667, 0.1611], ["Si", 0.8333, 0.0, 0.1611], ["Si", 0.6667, 0.1667, 0.1611], ["Si", 0.8333, 0.5, 0.1611], ["Si", 0.0, 0.8333, 0.1611], ["Si", 0.0, 0.3333, 0.1611], ["C", 1.0, 0.5, 0.1744], ["C", 0.1667, 0.8333, 0.1744], ["C", 0.0, 0.0, 0.1744], ["C", 0.1667, 0.3333, 0.1744], ["C", 0.3333, 0.6667, 0.1744], ["C", 0.3333, 0.1667, 0.1744], ["C", 0.5, 0.5, 0.1744], ["C", 0.6667, 0.8333, 0.1744], ["C", 0.5, 1.0, 0.1744], ["C", 0.6667, 0.3333, 0.1744], ["C", 0.8333, 0.6667, 0.1744], ["C", 0.8333, 0.1667, 0.1744], ["Si", 1.0, 0.5, 0.2148], ["Si", 0.1667, 0.8333, 0.2148], ["Si", 0.0, 0.0, 0.2148], ["Si", 0.1667, 0.3333, 0.2148], ["Si", 0.3333, 0.6667, 0.2148], ["Si", 0.3333, 0.1667, 0.2148], ["Si", 0.5, 0.5, 0.2148], ["Si", 0.6667, 0.8333, 0.2148], ["Si", 0.5, 1.0, 0.2148], ["Si", 0.6667, 0.3333, 0.2148], ["Si", 0.8333, 0.6667, 0.2148], ["Si", 0.8333, 0.1667, 0.2148], ["C", 0.1667, 0.6667, 0.2283], ["C", 0.3333, 0.0, 0.2283], ["C", 0.1667, 0.1667, 0.2283], ["C", 0.3333, 0.5, 0.2283], ["C", 0.5, 0.8333, 0.2283], ["C", 0.5, 0.3333, 0.2283], ["C", 0.6667, 0.6667, 0.2283], ["C", 0.8333, 0.0, 0.2283], ["C", 0.6667, 0.1667, 0.2283], ["C", 0.8333, 0.5, 0.2283], ["C", 0.0, 0.8333, 0.2283], ["C", 0.0, 0.3333, 0.2283], ["H", 0.1667, 0.6667, 0.2511], ["H", 0.3333, 0.0, 0.2511], ["H", 0.1667, 0.1667, 0.2511], ["H", 0.3333, 0.5, 0.2511], ["H", 0.5, 0.8333, 0.2511], ["H", 0.5, 0.3333, 0.2511], ["H", 0.6667, 0.6667, 0.2511], ["H", 0.8333, 0.0, 0.2511], ["H", 0.6667, 0.1667, 0.2511], ["H", 0.8333, 0.5, 0.2511], ["H", 0.0, 0.8333, 0.2511], ["H", 0.0, 0.3333, 0.2511], ["O", 0.9161, 0.5008, 0.9096], ["O", 0.4886, 0.2861, 0.9198], ["O", 0.6424, 0.3056, 0.62], ["O", 0.2783, 0.7667, 0.664], ["Ta", 0.5693, 0.1721, 0.9327], ["O", 0.5108, 0.4895, 0.6188], ["O", 0.0493, 0.8399, 0.6737], ["O", 0.4455, 0.9246, 0.865], ["Ta", 0.3646, 0.3421, 0.9359], ["Ta", 0.6617, 0.6565, 0.6478], ["Ta", 0.0089, 0.1649, 0.94], ["O", 0.3269, 0.0721, 0.7172], ["O", 0.713, 0.8983, 0.7459], ["Si", 0.6595, 0.3365, 0.7874], ["Ta", 0.5434, 0.8982, 0.7586], ["O", 0.9203, 0.752, 0.9159], ["O", 0.9927, 0.059, 0.7701], ["O", 0.2952, 0.2705, 0.6649], ["O", 0.9606, 0.2791, 0.9158], ["O", 0.556, 0.2901, 0.7598], ["O", 0.8916, 0.1669, 0.7363], ["O", 0.0126, 0.2087, 0.8153], ["O", 0.0173, 0.7444, 0.8071], ["O", 0.9829, 0.5634, 0.6782], ["Ta", 0.4695, 0.3052, 0.6467], ["O", 0.1817, 0.2114, 0.919], ["O", 0.5854, 0.9072, 0.7959], ["O", 0.6789, 0.7609, 0.8942], ["O", 0.0196, 0.5573, 0.6218], ["O", 0.4796, 0.9974, 0.9648], ["O", 0.8515, 0.6548, 0.9655], ["O", 0.1279, 0.9448, 0.8842], ["Ta", 0.3331, 0.821, 0.9382], ["O", 0.8106, 0.1682, 0.6201], ["O", 0.7726, 0.2768, 0.7794], ["O", 0.8363, 0.3659, 0.7264], ["O", 0.504, 0.984, 0.6187], ["O", 0.3423, 0.1875, 0.9651], ["O", 0.8785, 0.9825, 0.9181], ["Ta", 0.3666, 0.1228, 0.7523], ["O", 0.7945, 0.26, 0.6745], ["O", 0.6025, 0.9704, 0.666], ["Ta", 0.9647, 0.4008, 0.6947], ["Ta", 0.5104, 0.84, 0.8356], ["O", 0.5562, 0.2617, 0.8157], ["O", 0.859, 0.7406, 0.8555], ["O", 0.3891, 0.0048, 0.9151], ["O", 0.4073, 0.6995, 0.7485], ["O", 0.9077, 0.3224, 0.8649], ["O", 0.4974, 0.6685, 0.664], ["O", 0.4238, 0.4861, 0.9052], ["O", 0.3793, 0.9432, 0.7674], ["O", 0.2487, 0.9423, 0.8347], ["O", 0.7868, 0.7808, 0.6756], ["Ta", 0.8899, 0.1557, 0.8457], ["O", 0.3324, 0.7737, 0.8145], ["O", 0.4816, 0.4867, 0.9646], ["O", 0.9443, 0.9316, 0.7208], ["Ta", 0.1635, 0.2067, 0.7874], ["O", 0.0251, 0.052, 0.6202], ["Si", 0.7782, 0.2238, 0.7462], ["Ta", 0.2175, 0.8493, 0.7975], ["O", 0.8673, 0.1697, 0.9665], ["O", 0.6133, 0.4807, 0.6659], ["O", 0.5088, 0.1743, 0.6642], ["O", 0.4135, 0.1953, 0.8635], ["O", 0.1704, 0.7216, 0.9162], ["O", 0.7381, 0.5061, 0.7956], ["O", 0.6377, 0.8053, 0.6201], ["Ta", 0.3197, 0.9987, 0.8715], ["O", 0.1625, 0.8164, 0.9644], ["O", 0.6189, 0.0847, 0.74], ["O", 0.3841, 0.6547, 0.8619], ["O", 0.1304, 0.4867, 0.7215], ["O", 0.4619, 0.7765, 0.9189], ["O", 0.6622, 0.0438, 0.9258], ["Ta", 0.0946, 0.7196, 0.6506], ["O", 0.1446, 0.6689, 0.771], ["O", 0.7004, 0.2599, 0.9025], ["O", 0.3445, 0.1827, 0.6168], ["O", 0.0022, 0.5152, 0.9655], ["Si", 0.4509, 0.2982, 0.8352], ["O", 0.8008, 0.8077, 0.7934], ["Ta", 0.6659, 0.8767, 0.9268], ["O", 0.6948, 0.0332, 0.8411], ["Ta", 0.9259, 0.8698, 0.8861], ["O", 0.164, 0.8444, 0.6185], ["O", 0.5287, 0.4622, 0.8481], ["O", 0.3402, 0.6779, 0.6164], ["Si", 0.8865, 0.0095, 0.743], ["O", 0.8154, 0.6771, 0.6211], ["Ta", 0.9865, 0.6453, 0.9381], ["Ta", 0.8251, 0.6908, 0.8146], ["O", 0.0673, 0.3354, 0.6709], ["O", 0.3043, 0.2619, 0.8182], ["Ta", 0.2145, 0.5574, 0.7564], ["O", 0.3291, 0.6891, 0.9668], ["O", 0.6181, 0.742, 0.8388], ["O", 0.9894, 0.0562, 0.6739], ["O", 0.6599, 0.2984, 0.9646], ["Si", 0.8751, 0.3426, 0.8982], ["Ta", 0.111, 0.2118, 0.6496], ["Ta", 0.6623, 0.1488, 0.6473], ["O", 0.185, 0.4024, 0.7792], ["Si", 0.9473, 0.9014, 0.6869], ["O", 0.2829, 0.2511, 0.7555], ["Ta", 0.5166, 0.604, 0.8722], ["Ta", 0.457, 0.8, 0.6465], ["O", 0.1717, 0.3419, 0.6178], ["O", 0.2113, 0.0232, 0.7837], ["O", 0.1744, 0.3263, 0.9647], ["O", 0.9452, 0.0453, 0.866], ["O", 0.6678, 0.8319, 0.9652], ["O", 0.0111, 0.022, 0.9663]]}, "structure_after_r2scan": {"lattice_angstrom": [[9.228, 5.328, 0.0], [-9.228, 5.328, 0.0], [0.0, 0.0, 46.887]], "sites_fractional": [["Si", 0.0008, 0.5093, 0.5866], ["Si", 0.1643, 0.8362, 0.5849], ["Si", 0.0012, 0.0097, 0.5855], ["Si", 0.1652, 0.337, 0.5843], ["Si", 0.3319, 0.6695, 0.5828], ["Si", 0.3303, 0.172, 0.5842], ["Si", 0.5006, 0.5015, 0.5837], ["Si", 0.6619, 0.8326, 0.5838], ["Si", 0.4983, 0.9992, 0.5836], ["Si", 0.662, 0.3314, 0.584], ["Si", 0.8303, 0.6715, 0.5846], ["Si", 0.8288, 0.1691, 0.5846], ["C", 0.1651, 0.6702, 0.5709], ["C", 0.3317, 0.0033, 0.5722], ["C", 0.1658, 0.171, 0.5703], ["C", 0.3332, 0.5022, 0.5712], ["C", 0.4987, 0.835, 0.5699], ["C", 0.4985, 0.3347, 0.5705], ["C", 0.6648, 0.6687, 0.5704], ["C", 0.8306, 0.0017, 0.5721], ["C", 0.6634, 0.1672, 0.5704], ["C", 0.8309, 0.5022, 0.5727], ["C", 0.9987, 0.8384, 0.5722], ["C", 0.9976, 0.3384, 0.5726], ["Si", 0.1659, 0.667, 0.5308], ["Si", 0.3329, 0.0005, 0.5312], ["Si", 0.1665, 0.1672, 0.5306], ["Si", 0.3334, 0.5, 0.5308], ["Si", 0.5001, 0.8337, 0.5303], ["Si", 0.4996, 0.3334, 0.5306], ["Si", 0.6664, 0.6669, 0.5305], ["Si", 0.8328, 0.0001, 0.5312], ["Si", 0.666, 0.1665, 0.5306], ["Si", 0.8331, 0.5002, 0.5315], ["Si", 0.9998, 0.8344, 0.5313], ["Si", 0.9994, 0.3345, 0.5315], ["C", 0.1667, 0.5, 0.5175], ["C", 0.3333, 0.8333, 0.5175], ["C", 0.1667, 1.0, 0.5175], ["C", 0.3333, 0.3333, 0.5175], ["C", 0.5, 0.6667, 0.5175], ["C", 0.5, 0.1667, 0.5175], ["C", 0.6667, 0.5, 0.5175], ["C", 0.8333, 0.8333, 0.5175], ["C", 0.6667, 1.0, 0.5175], ["C", 0.8333, 0.3333, 0.5175], ["C", 0.0, 0.6667, 0.5175], ["C", 0.0, 0.1667, 0.5175], ["Si", 0.1667, 0.5, 0.4771], ["Si", 0.3333, 0.8333, 0.4771], ["Si", 0.1667, 1.0, 0.4771], ["Si", 0.3333, 0.3333, 0.4771], ["Si", 0.5, 0.6667, 0.4771], ["Si", 0.5, 0.1667, 0.4771], ["Si", 0.6667, 0.5, 0.4771], ["Si", 0.8333, 0.8333, 0.4771], ["Si", 0.6667, 1.0, 0.4771], ["Si", 0.8333, 0.3333, 0.4771], ["Si", 0.0, 0.6667, 0.4771], ["Si", 0.0, 0.1667, 0.4771], ["C", 0.1667, 0.6667, 0.4636], ["C", 0.3333, 0.0, 0.4636], ["C", 0.1667, 0.1667, 0.4636], ["C", 0.3333, 0.5, 0.4636], ["C", 0.5, 0.8333, 0.4636], ["C", 0.5, 0.3333, 0.4636], ["C", 0.6667, 0.6667, 0.4636], ["C", 0.8333, 0.0, 0.4636], ["C", 0.6667, 0.1667, 0.4636], ["C", 0.8333, 0.5, 0.4636], ["C", 0.0, 0.8333, 0.4636], ["C", 0.0, 0.3333, 0.4636], ["Si", 0.1667, 0.6667, 0.4234], ["Si", 0.3333, 0.0, 0.4234], ["Si", 0.1667, 0.1667, 0.4234], ["Si", 0.3333, 0.5, 0.4234], ["Si", 0.5, 0.8333, 0.4234], ["Si", 0.5, 0.3333, 0.4234], ["Si", 0.6667, 0.6667, 0.4234], ["Si", 0.8333, 0.0, 0.4234], ["Si", 0.6667, 0.1667, 0.4234], ["Si", 0.8333, 0.5, 0.4234], ["Si", 0.0, 0.8333, 0.4234], ["Si", 0.0, 0.3333, 0.4234], ["C", 1.0, 0.5, 0.4101], ["C", 0.1667, 0.8333, 0.4101], ["C", 0.0, 0.0, 0.4101], ["C", 0.1667, 0.3333, 0.4101], ["C", 0.3333, 0.6667, 0.4101], ["C", 0.3333, 0.1667, 0.4101], ["C", 0.5, 0.5, 0.4101], ["C", 0.6667, 0.8333, 0.4101], ["C", 0.5, 1.0, 0.4101], ["C", 0.6667, 0.3333, 0.4101], ["C", 0.8333, 0.6667, 0.4101], ["C", 0.8333, 0.1667, 0.4101], ["Si", 1.0, 0.5, 0.3697], ["Si", 0.1667, 0.8333, 0.3697], ["Si", 0.0, 0.0, 0.3697], ["Si", 0.1667, 0.3333, 0.3697], ["Si", 0.3333, 0.6667, 0.3697], ["Si", 0.3333, 0.1667, 0.3697], ["Si", 0.5, 0.5, 0.3697], ["Si", 0.6667, 0.8333, 0.3697], ["Si", 0.5, 1.0, 0.3697], ["Si", 0.6667, 0.3333, 0.3697], ["Si", 0.8333, 0.6667, 0.3697], ["Si", 0.8333, 0.1667, 0.3697], ["C", 0.1667, 0.6667, 0.3562], ["C", 0.3333, 0.0, 0.3562], ["C", 0.1667, 0.1667, 0.3562], ["C", 0.3333, 0.5, 0.3562], ["C", 0.5, 0.8333, 0.3562], ["C", 0.5, 0.3333, 0.3562], ["C", 0.6667, 0.6667, 0.3562], ["C", 0.8333, 0.0, 0.3562], ["C", 0.6667, 0.1667, 0.3562], ["C", 0.8333, 0.5, 0.3562], ["C", 0.0, 0.8333, 0.3562], ["C", 0.0, 0.3333, 0.3562], ["H", 0.1667, 0.6667, 0.3334], ["H", 0.3333, 0.0, 0.3334], ["H", 0.1667, 0.1667, 0.3334], ["H", 0.3333, 0.5, 0.3334], ["H", 0.5, 0.8333, 0.3334], ["H", 0.5, 0.3333, 0.3334], ["H", 0.6667, 0.6667, 0.3334], ["H", 0.8333, 0.0, 0.3334], ["H", 0.6667, 0.1667, 0.3334], ["H", 0.8333, 0.5, 0.3334], ["H", 0.0, 0.8333, 0.3334], ["H", 0.0, 0.3333, 0.3334], ["Si", 0.0007, 0.4976, 0.0002], ["Si", 0.1658, 0.8284, 0.9996], ["Si", 0.0029, 0.9997, 0.0007], ["Si", 0.1689, 0.3314, 0.0003], ["Si", 0.3324, 0.6649, 0.0014], ["Si", 0.3333, 0.1664, 0.0001], ["Si", 0.499, 0.4957, 0.9993], ["Si", 0.6686, 0.8308, 0.0003], ["Si", 0.4985, 0.9969, 0.0004], ["Si", 0.6665, 0.3254, 0.9995], ["Si", 0.8361, 0.6612, 0.9992], ["Si", 0.8392, 0.1641, 0.0006], ["C", 0.1659, 0.6643, 0.0141], ["C", 0.332, 0.9975, 0.0128], ["C", 0.1684, 0.166, 0.0143], ["C", 0.3345, 0.4987, 0.0132], ["C", 0.5016, 0.832, 0.0133], ["C", 0.5025, 0.3313, 0.0131], ["C", 0.6679, 0.6628, 0.012], ["C", 0.834, 0.996, 0.0139], ["C", 0.6683, 0.1613, 0.0129], ["C", 0.8317, 0.4937, 0.0131], ["C", 0.0007, 0.8307, 0.0127], ["C", 0.0029, 0.333, 0.0135], ["Si", 0.1661, 0.6662, 0.0539], ["Si", 0.3325, 0.9994, 0.0534], ["Si", 0.167, 0.1667, 0.0539], ["Si", 0.3332, 0.4994, 0.0536], ["Si", 0.5006, 0.8335, 0.0537], ["Si", 0.5007, 0.3333, 0.0534], ["Si", 0.667, 0.6657, 0.0531], ["Si", 0.8332, 0.9992, 0.0538], ["Si", 0.6669, 0.1656, 0.0535], ["Si", 0.8325, 0.4985, 0.0534], ["Si", 0.0002, 0.8328, 0.0533], ["Si", 0.0008, 0.3336, 0.0537], ["C", 0.1667, 0.5, 0.067], ["C", 0.3333, 0.8333, 0.067], ["C", 0.1667, 1.0, 0.067], ["C", 0.3333, 0.3333, 0.067], ["C", 0.5, 0.6667, 0.067], ["C", 0.5, 0.1667, 0.067], ["C", 0.6667, 0.5, 0.067], ["C", 0.8333, 0.8333, 0.067], ["C", 0.6667, 1.0, 0.067], ["C", 0.8333, 0.3333, 0.067], ["C", 0.0, 0.6667, 0.067], ["C", 0.0, 0.1667, 0.067], ["Si", 0.1667, 0.5, 0.1074], ["Si", 0.3333, 0.8333, 0.1074], ["Si", 0.1667, 1.0, 0.1074], ["Si", 0.3333, 0.3333, 0.1074], ["Si", 0.5, 0.6667, 0.1074], ["Si", 0.5, 0.1667, 0.1074], ["Si", 0.6667, 0.5, 0.1074], ["Si", 0.8333, 0.8333, 0.1074], ["Si", 0.6667, 1.0, 0.1074], ["Si", 0.8333, 0.3333, 0.1074], ["Si", 0.0, 0.6667, 0.1074], ["Si", 0.0, 0.1667, 0.1074], ["C", 0.1667, 0.6667, 0.1209], ["C", 0.3333, 0.0, 0.1209], ["C", 0.1667, 0.1667, 0.1209], ["C", 0.3333, 0.5, 0.1209], ["C", 0.5, 0.8333, 0.1209], ["C", 0.5, 0.3333, 0.1209], ["C", 0.6667, 0.6667, 0.1209], ["C", 0.8333, 0.0, 0.1209], ["C", 0.6667, 0.1667, 0.1209], ["C", 0.8333, 0.5, 0.1209], ["C", 0.0, 0.8333, 0.1209], ["C", 0.0, 0.3333, 0.1209], ["Si", 0.1667, 0.6667, 0.1611], ["Si", 0.3333, 0.0, 0.1611], ["Si", 0.1667, 0.1667, 0.1611], ["Si", 0.3333, 0.5, 0.1611], ["Si", 0.5, 0.8333, 0.1611], ["Si", 0.5, 0.3333, 0.1611], ["Si", 0.6667, 0.6667, 0.1611], ["Si", 0.8333, 0.0, 0.1611], ["Si", 0.6667, 0.1667, 0.1611], ["Si", 0.8333, 0.5, 0.1611], ["Si", 0.0, 0.8333, 0.1611], ["Si", 0.0, 0.3333, 0.1611], ["C", 1.0, 0.5, 0.1744], ["C", 0.1667, 0.8333, 0.1744], ["C", 0.0, 0.0, 0.1744], ["C", 0.1667, 0.3333, 0.1744], ["C", 0.3333, 0.6667, 0.1744], ["C", 0.3333, 0.1667, 0.1744], ["C", 0.5, 0.5, 0.1744], ["C", 0.6667, 0.8333, 0.1744], ["C", 0.5, 1.0, 0.1744], ["C", 0.6667, 0.3333, 0.1744], ["C", 0.8333, 0.6667, 0.1744], ["C", 0.8333, 0.1667, 0.1744], ["Si", 1.0, 0.5, 0.2148], ["Si", 0.1667, 0.8333, 0.2148], ["Si", 0.0, 0.0, 0.2148], ["Si", 0.1667, 0.3333, 0.2148], ["Si", 0.3333, 0.6667, 0.2148], ["Si", 0.3333, 0.1667, 0.2148], ["Si", 0.5, 0.5, 0.2148], ["Si", 0.6667, 0.8333, 0.2148], ["Si", 0.5, 1.0, 0.2148], ["Si", 0.6667, 0.3333, 0.2148], ["Si", 0.8333, 0.6667, 0.2148], ["Si", 0.8333, 0.1667, 0.2148], ["C", 0.1667, 0.6667, 0.2283], ["C", 0.3333, 0.0, 0.2283], ["C", 0.1667, 0.1667, 0.2283], ["C", 0.3333, 0.5, 0.2283], ["C", 0.5, 0.8333, 0.2283], ["C", 0.5, 0.3333, 0.2283], ["C", 0.6667, 0.6667, 0.2283], ["C", 0.8333, 0.0, 0.2283], ["C", 0.6667, 0.1667, 0.2283], ["C", 0.8333, 0.5, 0.2283], ["C", 0.0, 0.8333, 0.2283], ["C", 0.0, 0.3333, 0.2283], ["H", 0.1667, 0.6667, 0.2511], ["H", 0.3333, 0.0, 0.2511], ["H", 0.1667, 0.1667, 0.2511], ["H", 0.3333, 0.5, 0.2511], ["H", 0.5, 0.8333, 0.2511], ["H", 0.5, 0.3333, 0.2511], ["H", 0.6667, 0.6667, 0.2511], ["H", 0.8333, 0.0, 0.2511], ["H", 0.6667, 0.1667, 0.2511], ["H", 0.8333, 0.5, 0.2511], ["H", 0.0, 0.8333, 0.2511], ["H", 0.0, 0.3333, 0.2511], ["O", 0.9234, 0.498, 0.9087], ["O", 0.4838, 0.2673, 0.9198], ["O", 0.6394, 0.3064, 0.6191], ["O", 0.2969, 0.7835, 0.6649], ["Ta", 0.5767, 0.1646, 0.9326], ["O", 0.5184, 0.4989, 0.6188], ["O", 0.0163, 0.7631, 0.6774], ["O", 0.4584, 0.906, 0.8629], ["Ta", 0.3658, 0.3298, 0.9368], ["Ta", 0.6759, 0.674, 0.6466], ["Ta", 0.01, 0.1627, 0.9406], ["O", 0.3392, 0.0541, 0.7184], ["O", 0.7241, 0.9012, 0.744], ["Si", 0.674, 0.344, 0.7864], ["Ta", 0.5501, 0.8875, 0.7582], ["O", 0.9292, 0.7481, 0.9147], ["O", 0.0093, 0.0755, 0.7648], ["O", 0.3271, 0.3132, 0.6659], ["O", 0.9647, 0.2753, 0.9152], ["O", 0.5659, 0.2872, 0.7595], ["O", 0.8886, 0.1656, 0.7312], ["O", 0.0224, 0.1887, 0.8148], ["O", 0.0118, 0.7283, 0.8075], ["O", 0.0564, 0.5319, 0.6767], ["Ta", 0.4883, 0.3278, 0.6473], ["O", 0.1834, 0.209, 0.9192], ["O", 0.5978, 0.8886, 0.7949], ["O", 0.6895, 0.7564, 0.8923], ["O", 0.0123, 0.5423, 0.6213], ["O", 0.4827, 0.9924, 0.9646], ["O", 0.8543, 0.6523, 0.9648], ["O", 0.1489, 0.9488, 0.8857], ["Ta", 0.3405, 0.8122, 0.9385], ["O", 0.8067, 0.1681, 0.6191], ["O", 0.792, 0.2905, 0.7775], ["O", 0.8397, 0.3628, 0.7234], ["O", 0.5054, 0.9874, 0.6189], ["O", 0.338, 0.1805, 0.9656], ["O", 0.8849, 0.9772, 0.9183], ["Ta", 0.3836, 0.106, 0.7534], ["O", 0.8077, 0.2774, 0.6715], ["O", 0.6123, 0.9809, 0.666], ["Ta", 0.9777, 0.3608, 0.6959], ["Ta", 0.5188, 0.8154, 0.8342], ["O", 0.5802, 0.2578, 0.815], ["O", 0.8894, 0.7667, 0.8539], ["O", 0.402, 0.9928, 0.914], ["O", 0.4173, 0.6896, 0.7481], ["O", 0.907, 0.3114, 0.8638], ["O", 0.5116, 0.6806, 0.6643], ["O", 0.4374, 0.476, 0.905], ["O", 0.3848, 0.9252, 0.769], ["O", 0.2474, 0.9137, 0.8358], ["O", 0.8149, 0.8221, 0.6695], ["Ta", 0.9006, 0.1466, 0.8453], ["O", 0.3425, 0.758, 0.8148], ["O", 0.4823, 0.4805, 0.9644], ["O", 0.9518, 0.9384, 0.716], ["Ta", 0.1777, 0.1927, 0.7873], ["O", 0.0155, 0.0433, 0.6195], ["Si", 0.7795, 0.2267, 0.7446], ["Ta", 0.2084, 0.8243, 0.7986], ["O", 0.8663, 0.1673, 0.9664], ["O", 0.638, 0.5015, 0.6654], ["O", 0.517, 0.1881, 0.6646], ["O", 0.4331, 0.1715, 0.8621], ["O", 0.1772, 0.7147, 0.9163], ["O", 0.7354, 0.5125, 0.7942], ["O", 0.6393, 0.8098, 0.6191], ["Ta", 0.3323, 0.9789, 0.8715], ["O", 0.1652, 0.8117, 0.9639], ["O", 0.619, 0.0827, 0.7421], ["O", 0.4074, 0.6393, 0.8602], ["O", 0.1351, 0.4497, 0.7251], ["O", 0.4663, 0.7647, 0.9187], ["O", 0.6674, 0.0342, 0.9249], ["Ta", 0.1041, 0.695, 0.6509], ["O", 0.1511, 0.646, 0.7728], ["O", 0.7066, 0.2562, 0.9026], ["O", 0.3295, 0.1923, 0.6193], ["O", 0.0029, 0.5092, 0.9653], ["Si", 0.469, 0.2819, 0.8351], ["O", 0.8333, 0.8274, 0.7907], ["Ta", 0.6716, 0.8674, 0.9261], ["O", 0.7109, 0.0013, 0.8413], ["Ta", 0.9487, 0.8792, 0.8863], ["O", 0.158, 0.8301, 0.62], ["O", 0.5465, 0.4402, 0.8504], ["O", 0.3383, 0.6813, 0.6174], ["Si", 0.8956, 0.0134, 0.739], ["O", 0.8164, 0.6804, 0.6194], ["Ta", 0.9914, 0.6414, 0.9381], ["Ta", 0.8136, 0.6966, 0.8144], ["O", 0.0408, 0.2488, 0.6743], ["O", 0.3224, 0.2454, 0.8183], ["Ta", 0.2287, 0.5408, 0.758], ["O", 0.3309, 0.6802, 0.9669], ["O", 0.6327, 0.7066, 0.8337], ["O", 0.1018, 0.0314, 0.6704], ["O", 0.6599, 0.2939, 0.9644], ["Si", 0.8807, 0.3388, 0.8972], ["Ta", 0.1402, 0.1952, 0.6478], ["Ta", 0.6663, 0.1571, 0.6468], ["O", 0.2155, 0.3949, 0.7818], ["Si", 0.9738, 0.8892, 0.6844], ["O", 0.2994, 0.2342, 0.7562], ["Ta", 0.5358, 0.5867, 0.8727], ["Ta", 0.4676, 0.8099, 0.6465], ["O", 0.167, 0.3366, 0.619], ["O", 0.2134, 0.0023, 0.7835], ["O", 0.1731, 0.3229, 0.9649], ["O", 0.9726, 0.0612, 0.8684], ["O", 0.6698, 0.8287, 0.9649], ["O", 0.0117, 0.0191, 0.9664]]}, "definitions": "The barrier for holes is the channel's valence edge less the insulator's, and that for electrons is the insulator's conduction edge less the channel's. By our own rule, the glass's valence edge passes over one filled level for every 20 anions, which in oxides usually puts it 0.2 to 0.7 eV under the highest, and with nitrogen can put it further. Its conduction edge passes over up to as many empty levels that are spread over fewer than ten atoms.", "run_times": ["r²SCAN and HSE06 on the channel's crystal (8 atoms): 8 s on 16 vCPUs (Intel Xeon).", "melt, quench and vibrations of the glass with PET-MAD, 6 runs (102 atoms): 1,055 to 2,287 s each on 4 vCPUs (AMD EPYC, Intel Xeon).", "r²SCAN relaxation of the glass in the DFT code, 6 runs (102 atoms): 179 to 364 s each on 16 vCPUs (AMD EPYC, Intel Xeon).", "levels of the glass in the DFT code, once with HSE06 and twice with dielectric-dependent PBE0, 6 runs (102 atoms): 189 to 661 s each on 16 vCPUs (AMD EPYC, Intel Xeon).", "melt and quench of the insulator on the channel with PET-MAD, 10 runs (282 atoms): 726 to 1,433 s each on 16 vCPUs (AMD EPYC, Intel Xeon).", "r²SCAN relaxation of the stack in the DFT code, 10 runs (378 atoms): 248 to 568 s each on 16 vCPUs (AMD EPYC, Intel Xeon)."]}